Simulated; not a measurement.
{"formula": "CsSrCo2Br8", "space_group": "P-1", "property": "relaxed structure and formation energy", "method": {"name": "r²SCAN+U+rVV10 (U = 2.3 eV on Co)", "program": "dft", "known_error": "On oxides and halides with a U in our tests, it missed measured formation enthalpies by 0.03 eV per atom and volumes by 2% on average. Its competing phases and elements may have used any of our builds. Put on one zero, their energies agreed within 0.13 meV per atom in nine of ten, but about one magnetic run in fifty ended in another state."}, "notes": ["A learned potential took the relaxation's first steps, and DFT finished it. No distortion of lower symmetry was looked for, except any that an order of spins or orbitals brings, so the crystal may be unstable against one.", "The hull is built from a list of measured and predicted phases of these elements, in the same method. Most of those were relaxed by a learned potential and then loosely by DFT, which in a few left the potential's cell as it was.", "The energies of the metals with a U, and of O₂, F₂ and Cl₂, each have a shift that is fitted to measured formation enthalpies.", "A label such as Br1 counts that element's sites, in the structure's order.", "The formation energy is relative to bcc Cs, fcc Sr (ferromagnetic in r²SCAN+rVV10, unlike the real metal; the moments lower that metal by about 8 meV per Sr atom), Co's fitted energy and solid Br₂.", "Our list of phases has no other structure of this formula, so none was compared.", "A non-collinear magnetic order, of which none was calculated, may be lower.", "Its gap is called direct or indirect in the zone of the magnetic cell, which is twice as large as the crystal's primitive cell and folds its bands.", "In our tests on five chlorides and bromides, the gap in r²SCAN with a U was up to 1.5 eV too narrow.", "r²SCAN+U+rVV10 can choose the wrong magnetic order, or give one to a crystal that really has none.", "With a U, an order of the d orbitals can distort a crystal far more than it really does."], "caution": "Some of these results are doubtful; see the notes after them.", "structure": {"cell": {"a": 6.855, "b": 6.945, "c": 10.384, "alpha": 107.76, "beta": 90.55, "gamma": 119.02}, "sites": [["Cs", "1a", 0, 0, 0], ["Sr", "1f", 0.5, 0, 0.5], ["Co", "2i", 0.2687, 0.4938, 0.752], ["Br", "2i", 0.0765, 0.8789, 0.3159], ["Br", "2i", 0.2217, 0.7834, 0.6984], ["Br", "2i", 0.3669, 0.6236, 0.0002], ["Br", "2i", 0.4101, 0.5154, 0.3296]], "relaxed_in": "r²SCAN+U+rVV10 (U = 2.3 eV on Co)", "before_relaxation": {"source": "a calculated one from the Alexandria database", "space_group": "R-3", "cell": {"a": 7.036, "c": 30.989}, "sites": [["Cs", "3a", 0, 0, 0], ["Sr", "3b", 0, 0, 0.5], ["Co", "6c", 0, 0, 0.2504], ["Br", "6c", 0, 0, 0.3254], ["Br", "18f", 0.0037, 0.3573, 0.4408]]}}, "values": {"formation_energy_eV_per_atom": -1.216, "energy_above_hull_meV_per_atom": 96, "band_gap_eV": 0.37, "gap_is_direct": false, "least_direct_gap_eV": 0.39, "density_g_per_cm3": 4.02, "volume_Å3_per_atom": 33.68, "magnetic_order": "antiferromagnetic", "kind_of_order_is_decided_in_this_method": true, "net_moment_μB_per_formula_unit": 0.0, "dimensions_of_bonding": 3, "is_polar": false, "nearest_neighbours_Å": {"Co–Br": 2.39, "Sr–Br": 3.03, "Cs–Br": 3.72}, "neighbours": {"Cs": "12 Br (10 at 3.72 to 3.87 and 2 at 4.42 Å) [CsBr₁₂ cuboctahedron]", "Sr": "6 Br (2 at 3.03, 2 at 3.05 and 2 at 3.06 Å) [SrBr₆ octahedron, angles 87 to 93°]", "Co": "4 Br (2 at 2.39, 1 at 2.40 and 1 at 2.42 Å) [CoBr₄ tetrahedron, angles 105 to 115°]", "Br1, Br2 and Br4": "1 Co at 2.39 to 2.40 Å, 1 Sr at 3.03 to 3.06 Å and 1 Cs at 3.72 to 3.87 Å", "Br3": "1 Co at 2.42 Å and 3 Cs (1 at 3.81, 1 at 3.83 and 1 at 4.42 Å)"}, "lowest_mixture_of_other_formulas": [{"formula": "CoBr2", "space_group": "P-3m1", "share_of_atoms": 0.458, "formation_energy_eV_per_atom": -0.679, "structure_is_from": "the Materials Project"}, {"formula": "CsSr2Br5", "space_group": "P2_1/c", "share_of_atoms": 0.333, "formation_energy_eV_per_atom": -2.363, "structure_is_by_analogy": true}, {"formula": "CsBr4", "space_group": "P2_1/c", "share_of_atoms": 0.139, "formation_energy_eV_per_atom": -0.894, "structure_is_by_analogy": true}, {"formula": "CsCoBr3", "space_group": "P6_3/mmc", "share_of_atoms": 0.069, "formation_energy_eV_per_atom": -1.277, "structure_is_by_analogy": true}], "energy_above_that_mixture_meV_per_atom": 96}, "notes_on_the_results": {"notes": ["The crystal's relaxation began in space group R-3 with 12 atoms in the primitive cell, and didn't keep that symmetry.", "Through its 6 Br, Sr shares corners with 6 Co. Through its 4 Br, Co shares corners with 3 Sr. That count leaves out Cs.", "Occupations of the d shells' natural orbitals, out of 1 for each spin, with U = 2.3 eV on Co: Co, majority 1.00 × 5 and minority 0.99, 0.94, 0.13 × 2, 0.12.", "The electrons with a U may settle in several states, and this is the lowest that a search found in this cell. The orbitals with a U have less symmetry than the starting structure, and the atoms were free to follow."]}, "run_times": {"relaxation_and_ground_state": ["The learned potential PET-OMat, first guess at the structure, which DFT may not use (12 atoms): 7 s on 4 vCPUs (Intel Xeon).", "r²SCAN+U+rVV10 single point (12 atoms, 25 k-points, spin-polarised): 1.9 min on 4 vCPUs (Intel Xeon).", "r²SCAN+U+rVV10 search for the lowest filling of the orbitals, 3 runs (spin-polarised, light settings): from 86 s (24 atoms, 4 k-points) to 6.6 min (12 atoms, 16 k-points) on 4 vCPUs, summing to 9.8 min.", "r²SCAN+U+rVV10 single point, 2 runs (12 atoms): 15 s (32 k-points, light settings) and 22 s (25 k-points, spin-polarised) on 4 vCPUs.", "r²SCAN+U+rVV10 single point, 26 runs (spin-polarised): from 8 s (12 atoms, 32 k-points) to 39 s (48 atoms, 8 k-points, light settings) on 16 vCPUs, summing to 8.2 min.", "r²SCAN+U+rVV10 relaxation, 2 runs (12 atoms, spin-polarised): 64 s (81 k-points, 12 steps) and 1.8 min (108 k-points, 10 steps) on 16 vCPUs (Intel Xeon).", "r²SCAN+U+rVV10 single point with band energies, 2 runs (24 atoms, 54 k-points, spin-polarised): 77 s (bands at 67 k-points) and 2.1 min (bands at 114 k-points) on 16 vCPUs (Intel Xeon).", "Together these used 4.7 vCPU-hours."]}}